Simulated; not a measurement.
{"subject": "a clean grain boundary", "material": "TiO2 (rutile)", "boundary": "Σ17 (410)[001] symmetric tilt boundary", "method": "Plane-wave PAW DFT in our DFT code, at 0 K, without vibrations or spin–orbit coupling. The cell is a periodic bicrystal of 174 atoms, with two equivalent boundaries about 17 Å apart. r²SCAN relaxed its atoms (to 0.01 eV/Å, from a shaken start in place of the program's test for saddles) and its third vector, with the other two held at r²SCAN's bulk lattice. The boundary's energy is the bicrystal's excess over the perfect crystal, on the same k-points in the plane. The work of separation is the energy to part one boundary into two faces in 2 times its repeat, so it has no plastic work and no larger reconstruction. The faces are as the cut leaves them, and may keep part of the boundary. r²SCAN relaxed the faces on a coarser mesh, and their energy is on one as fine as the bicrystal's. The values in HSE06 and PBEsol are single points on r²SCAN's structures, scaled evenly to each method's own bulk volume. The bicrystal's mesh has 8 k-points (6 in HSE06), a Gaussian smearing of 0.01 eV is extrapolated to none, and the smooth cutoff's middle is 540 eV in r²SCAN, 510 eV in HSE06 and 510 eV in PBEsol. The search for lower electronic states was on for these energies.", "search": "Potentials only proposed the structures. 5,017 trials, many with annealing, varied the grains' slide and the boundary's number of atoms, in one coincidence cell alone, at the crystal's own composition. Most ran on the learned potential NEP89, and the learned potential PET-MAD ranked the best. The first two searches, which were independent, did not end on the same energy. r²SCAN relaxed 4 candidates, and this is the lowest that ended soundly, or the simplest within 0.003 J/m² plus 0.7% of it. The cut is the weakest that the potential found among 98 from an anneal on formal charges.", "lab_check": "Too few measurements could be compared to pass or fail our energies of oxides' boundaries. The mean error of r²SCAN was 0.83 J/m² for 2 loosely measured polycrystals, MgO and Al₂O₃ (45% of their size). Two or three ordered boundaries stood for each.", "our_tests": "These are of samples from all our crystals. Of 62 boundaries searched again, about three times as long and from other seeds, 4 fell by 3 to 5% in energy and no other by over 1%. In 30, grains 1.7 times as thick changed the energy by 1.3% on average (at most 6.5%), and the excess volume by 0.03 Å (10% of its mean). Relaxing 13 again, with no symmetry and the program's own tolerances and test for saddles, left 12 within 0.5%, while one grain of the other transformed. On six, VASP's r²SCAN was within 3% of our DFT code's in the work of separation, and in the energy within 4%, or 0.003 J/m² for a twin of 0.02.", "doubts": ["Its work of separation is an upper bound, as a larger repeat or a further search may find a weaker cut.", "Some of these results are doubtful; see the notes after them."], "geometry": {"relation": "The upper grain is the lower one turned by 180° about the boundary's normal.", "disorientation_deg": 28.1, "lower_grain's_directions": {"x": "[001]", "y": "[1-40]"}, "r²SCAN_lattice_constants_A": [4.596, 4.596, 2.953], "in_series": ["symmetric tilt about [001], at 28.1° (the tilt angle, which is 0° on (100))", "twins by 180° about the boundary's normal"]}, "boundary_energy_J_m2": {"r²SCAN": 1.171, "HSE06": 1.057, "PBEsol": 1.057}, "work_of_separation_J_m2": {"r²SCAN": 0.7, "HSE06": 0.5, "PBEsol": 0.59}, "agreement": "The methods agree on the sign of the boundary's energy, and span 10% of r²SCAN's value. The methods agree on the sign of the work of separation, and span 29% of r²SCAN's value.", "r²SCAN_plain_faces": {"about": "r²SCAN relaxed the perfect crystal's slab, 14 Å thick or more and in its smallest repeat, at the flat cut on this plane that the potential found weakest. Where the grains' planes differ, it's the mean of their two slabs. Those faces may be polar, and then lie far above the reconstructed ones that a real crystal would have. The work to those faces is the work of that cleaving less the boundary's energy.", "work_of_cleaving_the_perfect_crystal_J_m2": 2.42, "work_of_separation_to_those_faces_J_m2": 1.25}, "r²SCAN_form": {"about": "A bond joins unlike atoms within 2.48 Å, so any between like atoms go uncounted. An atom is disturbed if its nearest shells, of twelve or more atoms, lie, as a root mean square, over a tenth of the shortest bond from their places in either grain. A hole's radius is the distance from its middle to the nearest nucleus. Counts are for one boundary.", "excess_volume_A3_per_A2": 0.87, "repeat_in_coincidence_cells": 1, "repeat's_area_A2": 56.0, "the_boundary's_plane_is": "no mirror or glide plane", "disturbed_atoms_per_nm2": 53.6, "net_bonds_missing_per_nm2": 7.1, "bonds_cut_in_separation_per_nm2": 8.9, "shortest_distances_A": {"bicrystal": {"O–O": 2.42, "O–Ti": 1.72, "Ti–Ti": 2.95}, "bulk": {"O–O": 2.54, "O–Ti": 1.95, "Ti–Ti": 2.95}}, "roomiest_hole's_radius_A": {"bicrystal": 2.4, "bulk": 1.82}}, "r²SCAN_sites": {"about": "The 12 most disturbed of the boundary's unlike sites, and then the bulk's.", "columns": ["element", "height_over_the_boundary_A", "in_each_repeat", "bonds", "shortest_bond_A", "mean_bond_A", "voronoi_volume_A3", "bader_charge_e"], "rows": [["O", -0.53, 1, 2, 1.72, 1.85, 15.3, -1.07], ["O", -0.59, 1, 2, 1.84, 1.84, 17.9, -1.07], ["O", 0.33, 1, 2, 1.82, 1.82, 14.5, -1.07], ["O", 1.12, 1, 3, 1.91, 1.99, 16.4, -1.16], ["Ti", 0.98, 1, 4, 1.72, 1.81, 9.7, 2.23], ["O", 0.33, 1, 3, 1.86, 1.94, 12.3, -1.15], ["O", -1.73, 1, 3, 1.94, 1.95, 12.7, -1.16], ["O", 1.19, 1, 3, 1.84, 1.96, 14.6, -1.19], ["O", -2.88, 1, 2, 1.82, 1.82, 16.5, -1.05], ["O", -1.32, 1, 3, 1.89, 2.01, 14.8, -1.14], ["Ti", -1.62, 1, 5, 1.84, 1.93, 9.4, 2.3], ["O", 2.33, 1, 3, 1.9, 1.96, 13.5, -1.19], ["Ti", "bulk", null, 6, 1.95, 1.96, 7.6, 2.38], ["O", "bulk", null, 3, 1.95, 1.96, 11.8, -1.19]]}, "band_edges_eV": {"about": "The bicrystal's levels are of its sampled k-points alone, which can miss their extremes by tenths of an eV, and a level within about 0.05 eV of an edge can't be told from it. The grains' edges are the perfect crystal's, aligned by the potentials at the atoms in their middles, and where the grains differ, the edge nearer to midgap is taken, and their offset alone narrows the cell's gap. A level beyond its edge, or a gap wider than the crystal's, comes from that sampling or the thin grains, and means only that no level was found in the gap there.", "r²SCAN": {"gap": 1.81, "the_perfect_crystal's_gap": 2.21, "highest_filled_level_over_the_valence_edge": -0.15, "lowest_empty_level_over_the_conduction_edge": 0.08, "upper_grain's_edges_over_the_lower's": -0.63}, "HSE06": {"gap": 2.86, "the_perfect_crystal's_gap": 3.41, "highest_filled_level_over_the_valence_edge": -0.16, "lowest_empty_level_over_the_conduction_edge": 0.05, "upper_grain's_edges_over_the_lower's": -0.76}, "PBEsol": {"gap": 1.53, "the_perfect_crystal's_gap": 1.86, "highest_filled_level_over_the_valence_edge": -0.14, "lowest_empty_level_over_the_conduction_edge": 0.08, "upper_grain's_edges_over_the_lower's": -0.55}}, "r²SCAN_other_forms": [{"repeat_in_coincidence_cells": 1, "boundary_energy_J_m2": 1.176, "excess_volume_A3_per_A2": 0.81}, {"repeat_in_coincidence_cells": 1, "boundary_energy_J_m2": 1.181, "excess_volume_A3_per_A2": 0.93}], "r²SCAN_structure": {"about": "The relaxed bicrystal, in Cartesian Å. One boundary lies at z = 17.03, and the other at about -1.", "cell": [[2.953, 0.0, 0.0], [0.0, 18.951, 0.0], [0.0, 1.193, 34.064]], "atoms": ["O 0.00 13.43 0.44", "O 1.48 4.24 0.69", "Ti 0.00 0.74 0.74", "O 1.48 15.50 0.85", "O 0.00 6.66 0.86", "Ti 1.48 7.87 1.45", "O 1.48 18.71 1.80", "O 0.00 2.23 1.82", "O 1.48 11.24 2.00", "O 0.00 8.91 2.01", "Ti 0.00 15.01 2.04", "Ti 1.48 3.38 2.55", "Ti 0.00 10.74 2.94", "O 0.00 16.64 2.94", "O 1.48 14.23 3.01", "O 0.00 4.43 3.07", "O 1.48 6.82 3.11", "Ti 1.48 17.89 3.47", "O 0.00 12.26 4.16", "O 1.48 9.91 4.16", "O 0.00 18.91 4.16", "O 1.48 2.32 4.16", "Ti 0.00 6.21 4.25", "Ti 1.48 13.33 4.82", "O 0.00 7.82 5.22", "O 1.48 5.43 5.23", "Ti 0.00 1.68 5.30", "O 1.48 16.84 5.32", "O 0.00 14.49 5.37", "Ti 1.48 9.03 5.73", "O 0.00 3.31 6.28", "O 1.48 0.97 6.32", "Ti 0.00 16.19 6.34", "O 1.48 12.39 6.48", "O 0.00 10.03 6.51", "Ti 1.48 4.42 7.02", "O 0.00 17.86 7.45", "O 1.48 15.51 7.50", "O 1.48 7.89 7.54", "O 0.00 5.52 7.56", "Ti 0.00 11.66 7.60", "Ti 1.48 18.95 8.08", "Ti 0.00 7.29 8.56", "O 0.00 13.43 8.59", "O 1.48 11.06 8.62", "O 1.48 3.44 8.65", "O 0.00 1.09 8.70", "Ti 1.48 14.53 9.14", "O 0.00 8.92 9.64", "O 1.48 6.56 9.67", "Ti 0.00 2.76 9.82", "O 1.48 17.98 9.84", "O 0.00 15.64 9.87", "Ti 1.48 9.92 10.42", "O 0.00 4.46 10.78", "O 1.48 2.11 10.84", "Ti 0.00 17.27 10.86", "O 1.48 13.52 10.93", "O 0.00 11.13 10.93", "Ti 1.48 5.63 11.33", "Ti 0.00 12.74 11.90", "O 0.00 19.00 12.00", "O 1.48 16.63 12.00", "O 1.48 9.05 12.00", "O 0.00 6.69 12.00", "Ti 1.48 1.06 12.69", "O 1.48 12.13 13.04", "O 0.00 14.52 13.09", "O 1.48 4.72 13.15", "O 0.00 2.31 13.21", "Ti 0.00 8.21 13.21", "Ti 1.48 15.58 13.61", "Ti 0.00 3.94 14.12", "O 0.00 10.04 14.14", "O 1.48 7.71 14.15", "O 0.00 16.72 14.33", "O 1.48 19.20 14.35", "Ti 1.48 11.08 14.71", "O 0.00 12.29 15.29", "O 1.48 3.45 15.30", "Ti 0.00 18.21 15.41", "O 1.48 14.71 15.46", "O 0.00 5.52 15.71", "Ti 0.00 13.81 16.32", "O 1.48 17.85 16.44", "O 1.48 10.27 16.50", "Ti 1.48 4.83 16.66", "O 1.48 1.52 17.36", "O 1.48 13.01 17.36", "O 0.00 3.85 17.59", "Ti 1.48 9.44 18.01", "O 0.00 14.93 18.15", "O 0.00 8.37 18.22", "Ti 0.00 2.11 18.26", "O 1.48 6.06 18.32", "Ti 1.48 14.01 18.93", "O 0.00 19.28 19.37", "Ti 0.00 6.55 19.48", "O 1.48 10.58 19.48", "O 1.48 2.71 19.63", "O 0.00 12.90 19.72", "Ti 1.48 18.49 20.26", "O 0.00 4.96 20.48", "O 1.48 7.39 20.48", "Ti 0.00 11.31 20.66", "O 1.48 15.01 20.67", "O 0.00 17.26 20.69", "Ti 1.48 3.75 21.08", "O 0.00 9.46 21.61", "Ti 0.00 15.59 21.72", "O 1.48 11.80 21.75", "O 1.48 19.44 21.80", "O 0.00 2.82 21.93", "Ti 1.48 8.42 22.23", "O 0.00 13.94 22.78", "O 1.48 16.30 22.85", "O 1.48 4.96 22.90", "O 0.00 7.29 22.90", "Ti 0.00 1.17 23.01", "Ti 1.48 12.90 23.54", "Ti 0.00 5.62 23.86", "O 0.00 18.40 23.88", "O 1.48 9.42 24.00", "O 1.48 1.78 24.00", "O 0.00 11.77 24.10", "Ti 1.48 17.22 24.48", "O 0.00 3.91 25.01", "O 1.48 6.28 25.06", "Ti 0.00 10.07 25.11", "O 1.48 13.87 25.15", "O 0.00 16.24 25.20", "Ti 1.48 2.92 25.73", "O 0.00 8.37 26.12", "O 1.48 18.37 26.22", "O 1.48 10.73 26.22", "O 0.00 1.74 26.33", "Ti 0.00 14.52 26.36", "Ti 1.48 7.25 26.68", "Ti 0.00 18.97 27.21", "O 0.00 12.86 27.32", "O 1.48 15.19 27.32", "O 1.48 3.85 27.37", "O 0.00 6.20 27.44", "Ti 1.48 11.72 27.98", "O 0.00 17.32 28.29", "O 1.48 19.65 28.41", "O 1.48 8.34 28.47", "Ti 0.00 4.55 28.49", "O 0.00 10.68 28.61", "Ti 1.48 16.39 29.14", "O 0.00 2.89 29.52", "O 1.48 5.13 29.55", "Ti 0.00 8.84 29.55", "O 1.48 12.75 29.73", "O 0.00 15.18 29.74", "Ti 1.48 1.65 29.95", "O 0.00 7.24 30.50", "O 1.48 17.43 30.58", "O 1.48 9.57 30.73", "Ti 0.00 13.60 30.74", "O 0.00 19.81 30.85", "Ti 1.48 6.13 31.29", "O 1.48 14.08 31.90", "Ti 0.00 18.04 31.96", "O 0.00 11.78 32.00", "O 0.00 5.21 32.07", "Ti 1.48 10.70 32.21", "O 0.00 16.29 32.62", "O 1.48 7.14 32.85", "O 1.48 18.63 32.85", "Ti 1.48 15.31 33.55", "O 1.48 9.88 33.71", "O 1.48 2.30 33.78", "Ti 0.00 6.33 33.90"]}, "notes_on_the_results": {"doubts": ["In our r²SCAN runs a stack of (101) twins, which is the α-PbO₂ structure, lies below rutile, so a boundary can gain by growing it."]}, "run_times": ["search for the boundary's low forms, on the learned potential NEP89 (in LAMMPS) and the learned potential PET-MAD, 4 runs: 1,721 to 2,285 s each on 16 vCPUs (AMD EPYC, Intel Xeon).", "r²SCAN relaxation of the bulk, in our DFT code (6 atoms): 9 s on 16 vCPUs (AMD EPYC).", "r²SCAN relaxation of one form of the boundary, with single points of it and of the perfect crystal, in our DFT code, 4 runs (174 to 186 atoms): 255 to 285 s each on 16 vCPUs (Intel Xeon).", "r²SCAN single points of the bicrystal and the perfect crystal, in our DFT code (174 atoms): 214 s on 32 vCPUs (AMD EPYC).", "search for the weakest cut, on the learned potential PET-MAD (174 atoms): 281 s on 16 vCPUs (Intel Xeon).", "r²SCAN relaxation and single point of the cleaved cell, in our DFT code, 2 runs (174 atoms): 443 to 519 s each on 32 vCPUs (AMD EPYC).", "search for the weakest cut, by annealing on formal charges and then on the learned potential PET-MAD (348 atoms): 607 s on 16 vCPUs (AMD EPYC).", "r²SCAN relaxation and single point of the cleaved cell, in our DFT code, 2 runs (78 to 348 atoms): 16 to 63 s each on one H100.", "HSE06 relaxation of the bulk, in our DFT code (6 atoms): 50 s on 16 vCPUs (AMD EPYC).", "HSE06 single points of the bicrystal and the perfect crystal, in our DFT code (174 atoms): 109 s on one H100.", "HSE06 single point of the cleaved cell, in our DFT code (348 atoms): 224 s on one H100.", "PBEsol relaxation of the bulk, in our DFT code (6 atoms): 7 s on 16 vCPUs (AMD EPYC).", "PBEsol single points of the bicrystal and the perfect crystal, in our DFT code (174 atoms): 24 s on one H100.", "PBEsol single point of the cleaved cell, in our DFT code (348 atoms): 24 s on one H100.", "r²SCAN single points of the bicrystal and the perfect crystal, in our DFT code, 2 runs (174 atoms): 29 to 35 s each on one H100.", "search for the perfect crystal's weakest flat cut, on the learned potential PET-MAD (78 atoms): 84 s on 8 vCPUs (Intel Xeon)."]}